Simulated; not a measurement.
{"formula": "Cu3Co(PO4)4", "space_group": "Pm", "property": "Bader charges", "method": {"name": "r²SCAN+U (U = 2.3 eV on Co), with Bader's analysis of the density", "program": "our DFT code", "known_error": "In our tests on over 100 crystals, our DFT code's and VASP's mean charges of an element differed by 0.01 e in the median, and by about 0.3 e at most, in perchlorates, where our DFT code's match a calculation with all the electrons."}, "notes": ["Sites are numbered by element in the order of the structure's list, and are given only where an element's atoms differ by 0.05 e or more.", "A Bader charge is not an oxidation state: in a salt it's usually smaller, and in an alloy it also counts how the atoms share the space.", "Our own script averages the atoms' charges, and gives any maximum of the density on a bond between two like atoms of a non-metal or metalloid to those atoms.", "The remaining notes are on the crystal's structure and ground state.", "r²SCAN binds monovalent Cu in oxides too weakly against divalent Cu and the metal, by about 0.1 eV for each Cu atom in our test against measurement. So it makes Cu₂O unstable against CuO and Cu, though the real one is stable.", "In our tests on oxides, the gap in r²SCAN with a U missed measured ones by 0.5 eV on average, and was about as often too wide as too narrow.", "r²SCAN+U can choose the wrong magnetic order, or give one to a crystal that really has none."], "structure": {"cell": {"a": 5.023, "b": 5.906, "c": 9.932, "beta": 93.37}, "sites": [["Cu", "1a", 0, 0, 0], ["Cu", "1a", 0.2311, 0, 0.5], ["Cu", "1b", 0.5038, 0.5, 0.8791], ["Co", "1b", 0.8253, 0.5, 0.3939], ["P", "1a", 0.42, 0, 0.8046], ["P", "1a", 0.805, 0, 0.2919], ["P", "1b", 0.327, 0.5, 0.5799], ["P", "1b", 0.9561, 0.5, 0.0812], ["O", "1a", 0.1094, 0, 0.326], ["O", "1a", 0.1221, 0, 0.8288], ["O", "1a", 0.4481, 0, 0.6509], ["O", "1a", 0.7739, 0, 0.1375], ["O", "1b", 0.0188, 0.5, 0.2328], ["O", "1b", 0.2736, 0.5, 0.7303], ["O", "1b", 0.62, 0.5, 0.5586], ["O", "1b", 0.6516, 0.5, 0.0527], ["O", "2c", 0.0922, 0.2992, 0.0132], ["O", "2c", 0.1585, 0.3066, 0.5067], ["O", "2c", 0.5775, 0.1986, 0.87], ["O", "2c", 0.6733, 0.2095, 0.3523]], "relaxed_in": "r²SCAN+U (U = 2.3 eV on Co)", "starting_structure": "a calculated one from the Materials Project"}, "values": {"mean_charges_e": {"Cu": 1.43, "Co": 1.84, "P": 3.87, "O": -1.35}, "charges_of_unlike_sites_e": {"O1": -1.29, "O2": -1.32, "O3": -1.34, "O4": -1.33, "O5": -1.42, "O6": -1.36, "O7": -1.47, "O8": -1.3, "O9": -1.32, "O10": -1.33, "O11": -1.33, "O12": -1.4}, "mean_basin_volumes_Å3": {"Cu": 10.0, "Co": 8.4, "P": 2.8, "O": 14.9}}, "ground_state": {"method": "r²SCAN+U", "program": "our DFT code", "energy_above_hull_meV_per_atom": 87, "magnetic_order": "antiferromagnetic", "kind_of_order_is_decided_in_this_method": false}, "notes_on_the_results": {"notes": ["The basins leave out 2% of the cell, where the density is under 0.001 electrons per bohr³."]}, "run_times": {"this_property": ["Our DFT code, r²SCAN+U single point with Bader charges (48 atoms, 180 k-points, spin-polarised): 5.0 min on 16 vCPUs (AMD EPYC)."]}}